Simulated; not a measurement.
{"formula": "Mg4FeO5", "space_group": "P-1", "property": "infrared spectrum", "method": {"name": "r²SCAN+U (U = 2.5 eV on Fe), from the harmonic vibrations at Γ and the Born charges, with those charges from Berry phases, and with the electronic permittivity in HSE06", "program": "dft", "known_error": "In our tests of r²SCAN on 200 measured infrared and Raman lines of 41 crystals, half of the frequencies were within 1.6% and nine in ten within 7%, soft ones worst, but no intensity was compared with a measurement; none of those tests was on a magnet."}, "notes": ["In our tests HSE06's electronic permittivity was 5% below the measured one in MnO, and 7 to 25% below PBEsol+U's in four oxides.", "By symmetry, the optical modes are 12Ag, seen in Raman spectra alone; and 15Au, seen in infrared spectra alone.", "Only a few kinds of bond are examined in naming a mode's motion, so it may also stretch others.", "The lines are at their harmonic, transverse frequencies. Stability away from Γ wasn't calculated. Intensities are areas, averaged over directions and for a mole of the formula as it's written. A relative one has the largest as 100, and is null where symmetry forbids the line. Only the main shares of the kinetic energy are given.", "The remaining notes are on the crystal's structure and ground state.", "In our tests on oxides, the gap in r²SCAN with a U missed measured ones by 0.5 eV on average, and was about as often too wide as too narrow.", "r²SCAN+U can choose the wrong magnetic order, or give one to a crystal that really has none.", "With a U, an order of the d orbitals can distort a crystal far more than it really does."], "caution": "Some of these results are doubtful; see the notes after them.", "values": {"infrared_active_lines": 15, "strongest_line_cm-1": 373, "its_intensity_km_per_mol": 1324, "total_intensity_km_per_mol": 6094, "highest_polar_longitudinal_frequency_cm-1": 708, "lines": [{"frequency_cm-1": 183, "symmetry": "Au", "relative_intensity": 2, "raman_active": false, "kinetic_energy": "Fe 71%, Mg 20%"}, {"frequency_cm-1": 225, "symmetry": "Au", "relative_intensity": 2, "raman_active": false, "kinetic_energy": "Fe 55%, Mg 34%"}, {"frequency_cm-1": 243, "symmetry": "Ag", "relative_intensity": null, "raman_active": true, "kinetic_energy": "Mg 74%, O 26%"}, {"frequency_cm-1": 257, "symmetry": "Au", "relative_intensity": 1, "raman_active": false, "kinetic_energy": "Fe 64%, Mg 30%"}, {"frequency_cm-1": 264, "symmetry": "Ag", "relative_intensity": null, "raman_active": true, "kinetic_energy": "Mg 87%"}, {"frequency_cm-1": 268, "symmetry": "Au", "relative_intensity": 4, "raman_active": false, "kinetic_energy": "Mg 82%"}, {"frequency_cm-1": 279, "symmetry": "Ag", "relative_intensity": null, "raman_active": true, "kinetic_energy": "Mg 97%"}, {"frequency_cm-1": 315, "symmetry": "Ag", "relative_intensity": null, "raman_active": true, "kinetic_energy": "Mg 97%"}, {"frequency_cm-1": 357, "symmetry": "Au", "relative_intensity": 78, "raman_active": false, "kinetic_energy": "O 48%, Mg 47%", "motion": "stretches Mg–O"}, {"frequency_cm-1": 362, "symmetry": "Ag", "relative_intensity": null, "raman_active": true, "kinetic_energy": "O 97%"}, {"frequency_cm-1": 362, "symmetry": "Au", "relative_intensity": 20, "raman_active": false, "kinetic_energy": "O 92%"}, {"frequency_cm-1": 363, "symmetry": "Au", "relative_intensity": 24, "raman_active": false, "kinetic_energy": "O 56%, Mg 35%", "motion": "stretches Mg–O"}, {"frequency_cm-1": 373, "symmetry": "Au", "relative_intensity": 100, "raman_active": false, "kinetic_energy": "O 63%, Mg 35%", "motion": "stretches Mg–O"}, {"frequency_cm-1": 386, "symmetry": "Ag", "relative_intensity": null, "raman_active": true, "kinetic_energy": "Mg 56%, O 44%"}, {"frequency_cm-1": 390, "symmetry": "Au", "relative_intensity": 46, "raman_active": false, "kinetic_energy": "O 76%, Mg 22%", "motion": "stretches Mg–O"}, {"frequency_cm-1": 394, "symmetry": "Au", "relative_intensity": 91, "raman_active": false, "kinetic_energy": "O 63%, Mg 34%"}, {"frequency_cm-1": 403, "symmetry": "Ag", "relative_intensity": null, "raman_active": true, "kinetic_energy": "O 75%, Mg 25%", "motion": "stretches Mg–O"}, {"frequency_cm-1": 419, "symmetry": "Au", "relative_intensity": 61, "raman_active": false, "kinetic_energy": "O 67%, Mg 32%", "motion": "stretches Mg–O"}, {"frequency_cm-1": 421, "symmetry": "Au", "relative_intensity": 16, "raman_active": false, "kinetic_energy": "O 69%, Mg 27%", "motion": "stretches Mg–O"}, {"frequency_cm-1": 421, "symmetry": "Ag", "relative_intensity": null, "raman_active": true, "kinetic_energy": "O 83%, Mg 17%", "motion": "stretches Mg–O"}, {"frequency_cm-1": 425, "symmetry": "Ag", "relative_intensity": null, "raman_active": true, "kinetic_energy": "O 70%, Mg 30%", "motion": "stretches Mg–O"}, {"frequency_cm-1": 436, "symmetry": "Au", "relative_intensity": 12, "raman_active": false, "kinetic_energy": "Mg 54%, O 43%"}, {"frequency_cm-1": 478, "symmetry": "Ag", "relative_intensity": null, "raman_active": true, "kinetic_energy": "Mg 82%, O 18%"}, {"frequency_cm-1": 542, "symmetry": "Ag", "relative_intensity": null, "raman_active": true, "kinetic_energy": "O 91%"}, {"frequency_cm-1": 543, "symmetry": "Au", "relative_intensity": 2, "raman_active": false, "kinetic_energy": "O 97%", "motion": "stretches Mg–O"}, {"frequency_cm-1": 567, "symmetry": "Au", "relative_intensity": 2, "raman_active": false, "kinetic_energy": "O 83%"}, {"frequency_cm-1": 597, "symmetry": "Ag", "relative_intensity": null, "raman_active": true, "kinetic_energy": "O 76%, Mg 24%"}]}, "structure": {"cell": {"a": 2.98, "b": 5.162, "c": 6.727, "alpha": 98, "beta": 102.54, "gamma": 105.88}, "sites": [["Mg", "2i", 0.2003, 0.799, 0.6006], ["Mg", "2i", 0.41, 0.6056, 0.2027], ["Fe", "1a", 0, 0, 0], ["O", "1h", 0.5, 0.5, 0.5], ["O", "2i", 0.1038, 0.8991, 0.3065], ["O", "2i", 0.2764, 0.6898, 0.8965]], "relaxed_in": "r²SCAN+U (U = 2.5 eV on Fe)", "starting_structure": "a calculated one from the Materials Project"}, "ground_state": {"method": "r²SCAN+U", "program": "dft", "energy_above_hull_meV_per_atom": 10, "magnetic_order": "antiferromagnetic"}, "notes_on_the_results": {"notes": ["The second strongest line, at 394 cm⁻¹, is 91% as strong as the strongest, so a small error could make them change places.", "The Born charges, as means over directions and each element's atoms, are 2.04 for Mg, 2.08 for Fe and −2.05 for O.", "The remaining notes are on the crystal's structure and ground state.", "The crystal's relaxation began in space group C2/m with 10 atoms in the primitive cell, and didn't keep that symmetry.", "The lowest calculated mixture of competing phases rests on the fitted energy of Fe, with which that metal's compounds are usually off by 0.1 eV for each of its atoms, and seldom by over 0.3. Alloys and other metal-rich compounds of Fe are left out in r²SCAN+U, and one of them might lower the mixture."]}, "run_times": {"this_property": ["r²SCAN+U finite-difference Γ-point phonons with their ground state (20 atoms, 60 k-points, spin-polarised): 4.7 min on 16 vCPUs (AMD EPYC).", "r²SCAN+U single point with Berry-phase polarisation, 31 runs (20 atoms, 80 k-points, spin-polarised): 18 to 58 s each on 16 vCPUs, summing to 18 min.", "HSE06 single point (20 atoms, 18 k-points, spin-polarised): 3.0 min on 16 vCPUs (Intel Xeon).", "HSE06 DFPT permittivity and Born charges with their ground state (20 atoms, 18 k-points, further k-points of its own for the field's response, spin-polarised): 5.8 min on 16 vCPUs (Intel Xeon).", "Together these used 8.6 vCPU-hours."]}}